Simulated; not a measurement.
{"formula": "Sc3PdO", "space_group": "I4/mcm", "property": "plasma frequency and Fermi velocity", "method": {"name": "r²SCAN", "program": "The DFT code and BoltzTraP2 26.3.1", "known_error": "In our tests on 28 metals, its plasma frequencies missed the measured ones by 13% in the median and were mostly too high, most of all in the magnets Fe and FeSn, at 1.7 and 2.6 times the measured."}, "notes": ["BoltzTraP2 interpolated the bands from 126 irreducible k-points. The sums over the Fermi surface are at 300 K, without spin–orbit coupling. The plasma frequency is Drude's, unscreened. All electrons are taken to have one mean free path λ, which isn't calculated. Correlations that make electrons heavier are left out."], "values": {"plasma_frequency_eV": 2.94, "rms_fermi_velocity_1e5_m_per_s": 2.52, "resistivity_times_mean_free_path_1e-16_ohm_m2": 16.0, "lowest_plasma_frequency_eV": 2.93, "highest_plasma_frequency_eV": 2.95, "resistivity_times_mean_free_path_along_best_axis_1e-16_ohm_m2": 15.2, "resistivity_times_mean_free_path_along_worst_axis_1e-16_ohm_m2": 16.4}, "structure": {"cell": {"a": 6.091, "c": 8.827}, "sites": [["Sc", "4a", 0, 0, 0.25], ["Sc", "8h", 0.1902, 0.6902, 0], ["Pd", "4b", 0, 0.5, 0.25], ["O", "4c", 0, 0, 0]], "relaxed_in": "r²SCAN", "starting_structure": "a calculated one, made by putting other elements into a structure from the Materials Project or the Crystallography Open Database and relaxing it with the learned potential PET-OMat"}, "ground_state": {"method": "r²SCAN", "program": "dft", "energy_above_hull_meV_per_atom": 0, "magnetic_order": "none"}, "notes_on_the_results": {"notes": ["The plasma frequency is 2.95 eV in the ab plane and 2.93 along c, with a root mean square of 2.94. On their own k-mesh, these sums have 0.85 states per eV and atom at the Fermi level.", "The resistivity times λ is 16.4 × 10⁻¹⁶ Ω m² in the ab plane and 15.2 along c, with a harmonic mean of 16.0."]}, "run_times": {"this_property": ["r²SCAN single point with band energies (10 atoms, 7×7×7 k-mesh, bands at 50 k-points): 14 s on 4 vCPUs (AMD EPYC).", "r²SCAN single point with band energies, 2 runs (10 atoms, 7×7×7 k-mesh): 10 s (bands at 126 k-points) and 20 s (bands at 320 k-points) on 16 vCPUs (AMD EPYC).", "BoltzTraP2, band interpolation and Boltzmann transport, 2 runs (10 atoms, 7 bands): 5 s (50 irreducible k-points) and 6 s (126 irreducible k-points) on 4 vCPUs (AMD EPYC).", "Together these used 9.7 vCPU-minutes."]}}